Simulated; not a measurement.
{"property": "capture of carriers at a defect's level", "host": "bixbyite In₂O₃", "formula": "In2O3", "space_group": "Ia-3", "defect": "C on a site of O next to F on a site of O", "symbol": "C_O–F_O", "level": "(0/-1)", "series": ["Capture at the levels of C_O–F_O in bixbyite In₂O₃", "Capture at the (0/-1) level of C_O in bixbyite In₂O₃, alone and with a neighbouring defect", "Capture at the (0/-1) level of F_O in bixbyite In₂O₃, alone and with a neighbouring defect"], "method": "Every value is calculated by DFT, and not measured, in our plane-wave PAW DFT code. Each is under its method's name: the screened hybrid HSE06; DD-r²SCAN, which is r²SCAN with a share of 1/ε∞ = 0.232 of unscreened exact exchange; the middle-range hybrid HISS; or plain r²SCAN, whose gap is too narrow. The cell has 160 sites, on r²SCAN's lattice, with one mean-value k-point and smooth cutoffs centred on 510 eV (HSE06 and HISS) and 570 eV (DD-r²SCAN and r²SCAN). Each charge's start came from a search of many sites, shapes and spins in r²SCAN and HSE06, on an earlier build. HSE06 relaxed those starts. To find two states that a downhill path joins, one charge's structure is then given the other charge and relaxed. Each method relaxed both states at those spins, and followed each along the line through the minima, with closed shells kept unpolarised. Lower electronic states were searched for at both minima's structures, and not at the other points. The points take a looser SCF tolerance than the default, which moved a test's energy by under 0.2 meV. Where the carrier leaves its orbital on the defect, the difference of the two curves is extended as a straight line. Levels have Kumagai and Oba's correction (Phys. Rev. B 89, 195205), and count from that method's own band edges. The ions beyond the cell are added, as a second vibration that a point charge displaces, to the relaxation energies, Huang–Rhys factors, light, barriers and cross-sections. Cross-sections follow Alkauskas, Yan and Van de Walle (Phys. Rev. B 90, 075202), on each method's anharmonic curves. All take HSE06's electron–phonon coupling with the bands within 26 meV of the edge, uncorrected for the cell's charge, and a point charge's Sommerfeld factor at HSE06's harmonic mean mass. That analysis is by our own code. There is no spin–orbit coupling, dispersion term, vibrational entropy or narrowing of the gap by vibrations.", "lab_check": {"result": "This kind missed most of the marks that were set before it was compared with measurements. Only its levels passed. The figures are HSE06's, mostly for Si, Ge and GaN, and no gate oxide or silicon nitride was checked.", "levels": "Passed in HSE06 and DD-r²SCAN, and missed in the other two. 55 of 57 were found, and missed by 0.13 eV on average (10% of the gap), and by up to 0.67. DD-r²SCAN's missed by 0.13, HISS's by 0.18 and r²SCAN's by 0.28. Differences within a host missed by 0.14 eV, which is 90% of their mean size, though those over 0.2 eV had the right sign in 93% of pairs. The only three in oxides (Ga₂O₃ and ZnO) were all about 0.4 eV too shallow (34 to 71% of their depth). HSE06's gaps of GaN and AlN are 8% too narrow, and the other hybrids' 5 to 16% too wide. Oxides' gaps may be further off.", "relaxation_energies": "Missed. 20 were too large by 0.17 eV on average (53% of the measured mean), as an offset and not a factor, and the other hybrids' were larger still. In GaN about 0.07 eV of that comes from how the measured ones are defined. Changes within a host were good to 28%, and those over 0.1 eV had the right sign in 96% of pairs. Ten phonon energies were 37% too low, largely as they leave out the ions beyond the cell.", "light": "Missed. All 16 energies were too low, by 0.45 eV on average (17%; DD-r²SCAN's missed by 12% and HISS's by 11%) and by up to 1.3 in ZnO, though changes over 0.2 eV within a host all had the right sign. Ten widths in GaN were within 11% on average, but their order was unreliable.", "cross_sections": "Missed badly. 30 of 44 got a value. The 16 that release under three times their relaxation energy were off by a median factor of 10, and by up to 10⁵. The other 14 were off by a median factor of about 6,000, and by up to 10¹⁰ or more, nearly all too low, as were all 7 at attractive centres.", "barriers": "Missed. The cross-sections' own had a value for only 11, which missed by 0.02 eV on average, or as much as their size. Of the 16 classical barriers on the curves, 8 were under 0.1 eV, and the rest were 0.12 to 2.3 eV. So a high barrier or a small cross-section here doesn't show that the real capture is slow."}, "known_error": "A random sample, of 69 levels of 25 defects, was repeated in HSE06 in a cell about twice as large, at one k-point. In gaps over 2 eV the levels moved by 0.3% of the gap on average, the relaxation energies by 1.5% of their mean and the barriers by 5% of theirs. In narrower gaps those were 1.3%, 7% and 27%, the last mostly in a few cases. Cross-sections typically moved under twofold, but at worst by over 10⁵ (in Ge). By the later, fuller set of those repeats, about one in nine distances between the minima, and one in seven Huang–Rhys factors, moved by 10% or more. Searching 26 crossings in all coordinates changed their barriers by about 20% of their mean, and lowered 5 by over 0.1 eV. In a small cell, VASP's HSE06 repeated 172 sums of the two relaxation energies to 0.3% of their mean in the wider gaps, and to 0.5% in the narrower. In one more it ended in another electronic state, and was 55% higher. A barrier that rests on an extended curve is rough. Searching 61 defects again, with three times the random moves, found a lower state at 7 of their 183 stable charges (4%).", "definitions": "Q is the mass-weighted distance along the straight line from the higher charge's minimum (x = 0) to the lower's (x = 1). A charge's relaxation energy is its energy at the other's structure above its own minimum. Its phonon energy is from the cell's curvature along Q about that minimum, and its Huang–Rhys factor counts the phonons in its relaxation. A barrier on the curves is the least classical energy at which the two states meet, with the carrier at its band's edge. Tunnelling or a crossing off the line can make a real activation energy far lower, and a repulsive centre's field adds to it. Marcus's is (released − λ)²/4λ, for the mean relaxation energy λ, where the two are within twofold. A capture is inverted if it releases more than the final charge's relaxation energy. Light's energies are vertical ones, between the level and that band's edge. They're given where they lie in the gap and both charges keep the carrier on the defect, and don't show that it glows. A width is at half height, for a Gaussian. It takes one vibration along the line for all those in the cell, and so is narrower than they would give wherever soft and stiff ones both take part. A cross-section is for direct capture by many phonons alone, into one final structure, and is the coefficient over √(3kT/m), with the density-of-states mass. It leaves out capture through excited or hydrogen-like states, other vibrations, Auger capture and light, so a real one can be far larger. The carrier is taken to be in its band, though many oxides trap holes by themselves. A host's atom between the sites, with an empty site beside it, has sometimes just swung aside by about 1 Å, with its bonds whole. A small v is a vacancy.", "notes_with_values_in_HSE06_unless_they_name_another_method": ["In this host HSE06 traps a hole with no defect, about 0.12 eV from its band's edge. So a defect binds one only by as much as its level is deeper than that.", "Some of these results are doubtful; see the notes after them."], "band_gap_eV": {"HSE06": 2.6, "DD-r²SCAN": 3.52, "HISS": 3.55, "r²SCAN": 1.67}, "level_above_valence_band_eV": {"HSE06": 2.46, "DD-r²SCAN": 3.07, "HISS": 3.06, "r²SCAN": 1.85}, "distance_between_the_minima_u½Å": {"HSE06": 2.18, "DD-r²SCAN": 2.26, "HISS": 2.39, "r²SCAN": 2.11}, "longest_move_of_an_atom_Å": {"HSE06": 0.12, "DD-r²SCAN": 0.14, "HISS": 0.16, "r²SCAN": 0.13}, "part_of_each_relaxation_energy_from_ions_beyond_the_cell_eV": 0.22, "states": [{"charge": 0, "net_spin_μB": 1, "structure_in_HSE06": "One C lies on a 4-fold site of O, with 4 In at 2.14 to 2.36 Å. One F lies 0.32 Å from a 4-fold site of O, with 4 In at 2.22 to 2.63 Å and 2 O at 2.64 to 2.75 Å. Those two atoms are 2.90 Å apart.", "relaxation_energy_eV": {"HSE06": 0.79, "DD-r²SCAN": 0.85, "HISS": 0.95, "r²SCAN": 0.66}, "phonon_energy_meV": {"HSE06": 32, "DD-r²SCAN": 32, "HISS": 32, "r²SCAN": 30}, "Huang_Rhys_factor": {"HSE06": 21.0, "DD-r²SCAN": 23.0, "HISS": 26.0, "r²SCAN": 18.0}}, {"charge": -1, "net_spin_μB": 0, "structure_in_HSE06": "One C lies on a 4-fold site of O, with 4 In at 2.12 to 2.16 Å. One F lies 0.36 Å from a 4-fold site of O, with 4 In at 2.19 to 2.67 Å and 2 O at 2.61 to 2.75 Å. Those two atoms are 3.02 Å apart.", "relaxation_energy_eV": {"HSE06": 0.83, "DD-r²SCAN": 0.92, "HISS": 1.02, "r²SCAN": 0.67}, "phonon_energy_meV": {"HSE06": 34, "DD-r²SCAN": 36, "HISS": 37, "r²SCAN": 31}, "Huang_Rhys_factor": {"HSE06": 21.0, "DD-r²SCAN": 23.0, "HISS": 25.0, "r²SCAN": 18.0}}], "electron_capture": {"reaction": "C_O–F_O(0) + e⁻ → C_O–F_O(-1)", "centre": "neutral", "energy_released_eV": {"HSE06": 0.15, "DD-r²SCAN": 0.45, "HISS": 0.48, "r²SCAN": -0.18}, "barrier_on_the_curves_eV": {"DD-r²SCAN": 0.06, "HISS": 0.07}, "Marcus's_barrier_eV": {"HSE06": 0.14, "DD-r²SCAN": 0.05, "HISS": 0.06, "r²SCAN": 0.27}, "absorbed_light_that_frees_the_carrier_eV": {"HSE06": 0.93, "DD-r²SCAN": 1.3, "HISS": 1.43, "r²SCAN": 0.48}, "direct_multiphonon_cross_section_at_300_K_cm²": {"HSE06": 8.3e-19, "DD-r²SCAN": 6.3e-18, "HISS": 4.9e-18, "r²SCAN": 1.1e-20}, "its_range_among_the_hybrids_in_decades": 0.9, "in_HSE06": {"coupling_eV_per_u½Å": 0.0095, "coupling_taken_at": "C_O–F_O(0)", "Sommerfeld_factor_at_300_K": 1.0, "coefficient_at_300_K_cm³_per_s": 2.1e-11, "cross_section_cm²": {"150 K": 6.7e-20, "450 K": 2.5e-18}, "its_activation_energy_near_300_K_eV": 0.08}}, "hole_capture": {"reaction": "C_O–F_O(-1) + h⁺ → C_O–F_O(0)", "centre": "attractive", "energy_released_eV": {"HSE06": 2.46, "DD-r²SCAN": 3.07, "HISS": 3.06, "r²SCAN": 1.85}, "barrier_rests_on_an_extended_curve_in": "HSE06, DD-r²SCAN, HISS and r²SCAN", "Marcus's_barrier_eV": {"HSE06": 0.84, "DD-r²SCAN": 1.35, "HISS": 1.1, "r²SCAN": 0.53}, "emitted_light_eV": {"HSE06": 1.67, "DD-r²SCAN": 2.22, "HISS": 2.12, "r²SCAN": 1.19}, "its_width_at_0_K_eV": {"HISS": 0.46}, "doubts_on_the_cross_section": "In HSE06 the capture releases over three times its relaxation energy, where one vibration gives far too little, and other routes usually take over. An attractive centre often captures much faster through its hydrogen-like states.", "direct_multiphonon_cross_section_at_300_K_cm²": {"HSE06": 7.9e-23, "DD-r²SCAN": "under 1e-24", "HISS": "under 1e-24", "r²SCAN": 3e-19}, "in_HSE06": {"coupling_eV_per_u½Å": 0.0052, "coupling_taken_at": "C_O–F_O(0)", "Sommerfeld_factor_at_300_K": 33.0, "coefficient_at_300_K_cm³_per_s": 4.1e-16, "cross_section_cm²": {"150 K": 6.5e-24, "450 K": 1.3e-21}, "its_activation_energy_near_300_K_eV": 0.15}}, "agreement_between_methods": {"the_level_lies": {"in the gap's upper half": "HSE06, DD-r²SCAN and HISS", "outside the gap": "r²SCAN"}, "the_lower_barrier_on_the_curves_is": {"the electron's": "HSE06, DD-r²SCAN, HISS and r²SCAN"}, "the_electron's_capture_is": {"not inverted": "HSE06, DD-r²SCAN, HISS and r²SCAN"}, "the_hole's_capture_is": {"inverted": "HSE06, DD-r²SCAN, HISS and r²SCAN"}, "range_of_λ_among_the_hybrids_as_percent_of_its_mean": 19}, "atoms_in_HSE06": {"orbital_that_takes_the_carrier": "By Löwdin's projections at x = 0.5 and one k-point, which can make like atoms differ, it has 51% on C1 (mostly p), 10% on In6 (mostly p), 7% on O3 (mostly p) and 6% on O4 (mostly p), and 2% on the half of the atoms that is furthest from the defect.", "bonds_and_near_distances_that_change_most_Å_from_0_to_-1": ["In6–C1 2.365 → 2.161", "In6–O4 2.197 → 2.307", "In6–O5 2.183 → 2.273", "In6–O8 2.196 → 2.258", "In6–O7 2.204 → 2.261", "In7–O7 2.208 → 2.154"], "columns": "atom | place at x = 0, in Å from the defect's middle | move to x = 1, in Å | moments at x = 0 and 1, in μB | Bader charges likewise", "nearest_atoms": ["C1 | -1.41 -0.32 0.09 | -0.08 0.09 0.04 | 0.54 0.00 | -1.25 -1.45", "F1 | 1.41 0.32 -0.09 | 0.05 0.01 0.00 | 0.01 0.00 | -0.83 -0.83", "In1 | -0.07 -1.12 1.54 | -0.07 0.04 -0.02 | 0.03 0.00 | 1.77 1.72", "In2 | -2.59 -1.38 -1.36 | 0.05 0.03 0.02 | 0.04 0.00 | 1.80 1.75", "In3 | -0.48 1.24 -1.09 | -0.01 -0.06 -0.01 | 0.05 0.00 | 1.80 1.73", "In4 | 2.60 1.18 1.58 | -0.01 0.00 0.01 | 0.00 0.00 | 1.99 1.99", "In5 | 2.63 -1.47 -0.73 | -0.01 0.01 0.01 | 0.00 0.00 | 1.99 1.99", "In6 | -2.55 1.20 1.51 | -0.01 -0.09 -0.06 | 0.11 0.00 | 1.88 1.76", "O1 | 3.93 -0.20 0.54 | 0.01 0.00 0.01 | 0.00 0.00 | -1.31 -1.31", "O2 | 1.13 2.14 -2.13 | 0.00 -0.01 -0.01 | 0.00 0.00 | -1.31 -1.31", "O3 | -1.16 -0.15 -2.73 | -0.02 -0.01 -0.10 | 0.07 0.00 | -1.30 -1.33", "O4 | -1.27 0.21 2.99 | 0.01 -0.04 0.12 | 0.05 0.00 | -1.31 -1.33", "O5 | -1.18 2.62 0.57 | 0.01 0.05 -0.03 | 0.02 0.00 | -1.31 -1.32", "O6 | -3.60 -2.55 0.19 | 0.00 -0.01 0.00 | 0.00 0.00 | -1.32 -1.32", "O7 | -3.99 -0.17 2.46 | -0.06 -0.03 0.07 | 0.03 0.00 | -1.31 -1.32", "O8 | -3.92 2.16 0.08 | -0.04 0.05 -0.02 | 0.02 0.00 | -1.31 -1.32", "In7 | -4.76 1.18 4.04 | 0.00 -0.01 0.00 | 0.00 0.00 | 1.97 1.97"]}, "curves_in_HSE06": {"columns": "x | Q in u½Å | the cell's energy in eV above its own minimum, of C_O–F_O(0) | of C_O–F_O(-1). Brackets mark a point that the curve leaves out, as one charge's electrons are changing their state there or before it, and a dash one that wasn't obtained.", "points": ["-2.22 | -4.84 | 2.525 | –", "-1.60 | -3.49 | 1.387 | –", "-1.04 | -2.26 | 0.594 | (1.987)", "-0.50 | -1.08 | 0.138 | (1.258)", "0.00 | 0.00 | 0.000 | 0.613", "0.25 | 0.55 | 0.036 | 0.354", "0.50 | 1.09 | 0.143 | 0.162", "0.75 | 1.64 | 0.323 | 0.041", "1.00 | 2.18 | (0.563) | 0.000", "1.46 | 3.20 | (1.038) | 0.152", "1.91 | 4.18 | (1.794) | 0.618", "2.35 | 5.13 | (2.855) | 1.422", "2.78 | 6.08 | (4.286) | 2.629"]}, "host_crystal": {"primitive_cell_Å": ["5.0785 5.0785 5.0785", "5.0785 -5.0785 -5.0785", "-5.0785 5.0785 -5.0785"], "supercell_matrix": [[-1, 1, 0], [-1, -1, -2], [-1, -2, -1]], "nearest_image_Å": 14.4, "means_over_directions_in_r²SCAN": {"optical_permittivity": 4.31, "static_permittivity": 10.5, "mean_longitudinal_optical_phonon_meV": 70}, "masses_of_one_band_and_valley_in_HSE06": {"electron": {"density_of_states": 0.22, "harmonic_mean": 0.22}, "hole": {"density_of_states": 5.0, "harmonic_mean": 4.4}}}, "notes_on_the_results": {"notes_with_values_in_HSE06_unless_they_name_another_method": ["This C_O–F_O(0) lies 0.03 eV above the lowest that was found at that charge. The level between the two charges' lowest states is at 2.49 eV from the valence band's edge.", "C_O–F_O(0) is never the lowest charge (a negative U), by at least 0.03 eV: +1 and -1 are equal at 2.52 eV from the valence band's edge.", "In HSE06, DD-r²SCAN and r²SCAN the carrier changes its orbital on the defect between the minima. The curves keep to one orbital, so barriers beyond that change are less sure.", "In r²SCAN the level lies outside the gap, so one of the two charges would give up its carrier to a band."]}, "run_times": ["HSE06 relaxation and search for lower electronic states in our DFT code, 3 runs (160 atoms): 28 to 47 s each on one H100.", "HSE06 in our DFT code: both charges' relaxations, the points of both curves, and the searches for lower electronic states (160 atoms): 267 s on one H100.", "HSE06 relaxation of the perfect supercell, and band edges in the primitive cell, in our DFT code (160 atoms): 18 s on one H200.", "HSE06 electron–phonon couplings with the band edges in our DFT code (160 atoms): 240 s on one H100.", "DD-r²SCAN in our DFT code: both charges' relaxations, the points of both curves, and the searches for lower electronic states (160 atoms): 419 s on one H100.", "DD-r²SCAN relaxation of the perfect supercell, and band edges in the primitive cell, in our DFT code (160 atoms): 16 s on one H100.", "HISS in our DFT code: both charges' relaxations, the points of both curves, and the searches for lower electronic states (160 atoms): 295 s on one H100.", "HISS relaxation of the perfect supercell, and band edges in the primitive cell, in our DFT code (160 atoms): 38 s on one H200.", "r²SCAN in our DFT code: both charges' relaxations, the points of both curves, and the searches for lower electronic states (160 atoms): 1,440 s on 32 vCPUs (Intel Xeon 6975P-C).", "r²SCAN relaxation of the perfect supercell, and band edges in the primitive cell, in our DFT code (160 atoms): 84 s on 32 vCPUs (Intel Xeon)."]}